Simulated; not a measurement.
{"formula": "KCd(NO2)3", "space_group": "R3", "property": "orbital make-up of the electronic states", "method": {"name": "r²SCAN, with Löwdin's projections of the states", "program": "our DFT code", "known_error": "In our tests on 61 crystals, our DFT code and VASP agreed within 0.05 eV on a centre and 1 point on a share nine times in ten, but another choice of orbitals often changes a share by 10 to 60% of itself, and typically moves a centre by 0.1 eV, or by 0.3 for an early metal's d and 0.7 for a metal's p."}, "notes": ["Our DFT code projects the states on free atoms' orbitals, made orthogonal by Löwdin's method, and our own script averages over energy, so counts and shares are approximate.", "A shell's centre is the mean energy of the middle 80% of its filled states, over all its element's atoms, and its marks are the means around their 10% and 90% points. Its count includes its share of the bonds, so a formally empty shell has one too.", "What a shell has below the lowest energy that is counted, as in the 2s bands of N, O and F, is left out, so its count can be short.", "In our tests against measurement (in arXiv:1505.05245 and arXiv:2007.11150), r²SCAN put the d states of Zn and Cd 1.6 to 3.2 eV too high.", "Energies are from the valence-band top, and states are counted down to −12 eV, or −17 for K 3p and Cd 4d. A shell may have gaps between its marks, so its centre is a mean and needn't be a level. Weight in a distant band can pull a mark far out, and the centre too.", "The shares of the highest filled and the lowest empty state are means over any states that are degenerate with them. Those within 0.3 eV can differ, since a flatter band nearby can outweigh that state.", "The rest of the states lies in shells that aren't named, such as most elements' outer s, or in no orbital, as between the atoms. Most metals' empty p shells aren't projected on, so their neighbours' counts and shares take in part of that weight.", "The remaining notes are on the crystal's structure and ground state.", "The gap in r²SCAN is typically 20 to 30% too narrow, by our tests."], "caution": "The crystal's structure or ground state is in some doubt; see the notes after the results.", "values": {"filled_shells": {"K 3p": {"electrons_per_atom": 6.0, "centre_eV": -12.61, "lower_mark_eV": -12.6, "upper_mark_eV": -12.6}, "Cd 4d": {"electrons_per_atom": 10.0, "centre_eV": -6.88, "lower_mark_eV": -8.1, "upper_mark_eV": -5.8}, "N 2p": {"electrons_per_atom": 2.6, "centre_eV": -6.76, "lower_mark_eV": -8.6, "upper_mark_eV": -1.7}, "O 2p": {"electrons_per_atom": 4.5, "centre_eV": -4.3, "lower_mark_eV": -8.9, "upper_mark_eV": -1.2}}, "shares_within_0.3_eV_of_the_valence_band_top_percent": {"O 2p": 60, "N 2p": 21, "Cd 4d": 4, "the rest": 16}, "shares_within_0.3_eV_of_the_conduction_band_bottom_percent": {"N 2p": 49, "O 2p": 47, "the rest": 4}, "shares_of_the_highest_filled_state_percent": {"O 2p": 59, "N 2p": 21, "Cd 4d": 4, "the rest": 16}, "shares_of_the_lowest_empty_state_percent": {"N 2p": 49, "O 2p": 46, "the rest": 4}}, "structure": {"cell": {"a": 7.589, "c": 9.032}, "sites": [["K", "3a", 0, 0, 0], ["Cd", "3a", 0, 0, 0.4726], ["N", "9b", 0.1676, 0.3882, 0.317], ["O", "9b", -0.0004, 0.2331, 0.289], ["O", "9b", 0.1146, 0.7385, 0.4253]], "relaxed_in": "r²SCAN", "starting_structure": "a measured one from the Crystallography Open Database"}, "ground_state": {"method": "r²SCAN", "program": "our DFT code", "energy_above_hull_meV_per_atom": 112, "magnetic_order": "none"}, "notes_on_the_results": {"notes": ["The highest energy at which K 3p holds most of the states is −12.53 eV, and the next band begins 0.90 eV above that.", "The remaining notes are on the crystal's structure and ground state.", "Learned potentials relaxed some other structures of this formula and put them higher, and DFT didn't calculate them, so one may still be lower."]}, "run_times": {"this_property": ["Our DFT code, r²SCAN single point with density of states (11 atoms, 5×5×5 k-mesh, 11×11×11 k-mesh for the density of states): 18 s on 16 vCPUs (AMD EPYC)."]}}